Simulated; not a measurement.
{"formula": "C7H6N6O2", "space_group": "P-1", "property": "band gap", "method": {"name": "HSE06, without phonons or spin–orbit coupling, but for the values that name the coupling", "program": "dft", "known_error": ""}, "notes": ["HSE06's band edges were sought on its k-mesh, at points where the ground state's bands lie at or near their edges, and where its own levels pointed to a narrower gap. So a place that symmetry doesn't fix is usually taken from those bands, and is only rough.", "Coordinates of k are in the reciprocal axes of the conventional cell."], "values": {"band_gap_eV": 3.03, "gap_type": "indirect", "valence_top_at": "zone-boundary point k = (0.5, 0, 0)", "conduction_bottom_at": "near k = (0.33, 0.64, 0.13)", "least_direct_gap_eV": 3.08, "least_direct_gap_at": "near k = (0.56, 0.17, −0.04)", "band_gap_with_spin_orbit_eV": 3.03}, "structure": {"cell": {"a": 7.797, "b": 7.756, "c": 8.447, "alpha": 70.5, "beta": 72.28, "gamma": 60.77}, "sites": [["C", "2i", 0.0266, 0.1937, 0.1721], ["C", "2i", 0.0251, 0.1052, 0.7418], ["C", "2i", 0.0792, 0.9049, 0.8308], ["C", "2i", 0.1267, 0.7923, 0.3548], ["C", "2i", 0.1829, 0.0905, 0.2643], ["C", "2i", 0.2323, 0.8917, 0.3582], ["C", "2i", 0.3583, 0.3171, 0.1377], ["H", "2i", 0.0149, 0.6491, 0.8935], ["H", "2i", 0.1611, 0.6379, 0.4256], ["H", "2i", 0.2025, 0.8284, 0.8996], ["H", "2i", 0.3251, 0.2741, 0.9244], ["H", "2i", 0.3517, 0.8172, 0.432], ["H", "2i", 0.4276, 0.4424, 0.8934], ["O", "2i", 0.054, 0.397, 0.7106], ["O", "2i", 0.2821, 0.1108, 0.8172], ["N", "2i", 0.1276, 0.2118, 0.7555], ["N", "2i", 0.2891, 0.1932, 0.2659], ["N", "2i", 0.3307, 0.1867, 0.4145], ["N", "2i", 0.3475, 0.3637, 0.9727], ["N", "2i", 0.4175, 0.3019, 0.3755], ["N", "2i", 0.4389, 0.3859, 0.2065]], "relaxed_in": "r²SCAN+rVV10", "starting_structure": "a measured one from the Crystallography Open Database"}, "ground_state": {"method": "r²SCAN+rVV10", "program": "dft", "energy_above_hull_meV_per_atom": 404, "band_gap_eV": 2.1, "magnetic_order": "none"}, "notes_on_the_results": {"notes": ["Spin–orbit coupling doesn't change the gap in r²SCAN on this structure, and so is taken not to change HSE06's.", "The remaining notes are on the crystal's structure and ground state.", "Its volume ends 7% smaller than in the measured structure from which it began. The calculation leaves out thermal and zero-point expansion."]}, "run_times": {"this_property": ["HSE06 single point with band energies (42 atoms, 3×3×3 k-mesh, bands at 10 k-points): 23 s on 16 vCPUs (AMD EPYC).", "r²SCAN single point, 2 runs (42 atoms): 6 s (3×3×3 k-mesh) and 13 s (100 k-points) on 16 vCPUs (AMD EPYC).", "r²SCAN single point with band energies, 2 runs (42 atoms, 3×3×3 k-mesh): 10 s (bands at 76 k-points) and 17 s (bands at 106 k-points) on 16 vCPUs (AMD EPYC).", "r²SCAN+SOC single point with band energies (42 atoms, 3×3×3 k-mesh, with a search for the band edges over many further k-points): 20 s on 16 vCPUs (AMD EPYC).", "Together these used 24 vCPU-minutes.", "Of these, the runs added for a study of the band edges with spin–orbit coupling (methods run: r²SCAN, r²SCAN+SOC) used 18 vCPU-minutes.", "A calculation may also rest on runs that weren't added for it."]}}